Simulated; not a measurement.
{"property": "XPS core-level shifts at a defect", "host": "α-quartz SiO₂", "formula": "SiO2", "space_group": "P3_221", "defect": "B on a site of Si next to Mg on a site of Si", "symbol": "B_Si–Mg_Si(-1)", "charge": -1, "series": ["Core-level shifts of Mg in α-quartz SiO₂", "Core-level shifts of B in α-quartz SiO₂", "Core-level shifts of the host's atoms around a guest on a site of Si next to Mg on a site of Si in α-quartz SiO₂"], "method": "Every value is calculated by DFT, and not measured, in the plane-wave PAW program VASP 6.6.1. The cell has 144 sites, on a lattice from r²SCAN in our DFT code, with one mean-value k-point, a cutoff of 410 eV and the PAW files B_GW, Mg_GW, O and Si_GW. The start is the lowest state of this charge in an earlier search of many sites, shapes and spins, in r²SCAN and HSE06. Its relaxation is in the meta-GGA r²SCAN, as a closed shell. That state's bonds, charges and core levels are used to choose at most three atoms, within 5.5 Å of the defect. On that structure, r²SCAN, the screened hybrid HSE06 and the GGA PBEsol give each one's binding energy as the difference of two total energies (ΔSCF), without and with a whole core hole. Its electron leaves the cell, the valence electrons relax, and the atoms and the other core electrons are held. The hole has no spin, and there is no spin–orbit coupling. Such an energy holds a constant of the PAW file, so only its shift is given, from a reference in the same supercell. Our own code aligns each cell with the perfect one by its far atoms' core levels, and takes out the potential of a charged defect's images, as Kumagai and Oba's point charges (Phys. Rev. B 89, 195205) in the crystal's calculated static permittivity. Bader charges are from critic2, with the smooth valence density summed in the whole density's basins, so they can differ from all-electron ones. The warm-ups start from neutral atoms' density, which in a charged cell draws a harmless warning from VASP's mixer (BRMIX).", "definitions": "A positive shift is to a higher binding energy. It's that between two peaks of one sample, with one Fermi level, in the limit of few defects. A defect that moves the Fermi level also moves all the peaks together, which isn't counted. A charged defect's own potential is counted, with no screening by free carriers or by a nearby defect of the other sign. The initial-state part is from the Kohn–Sham core level in the ground state, and the screening part is the rest, which is negative where the electrons screen the hole better than at the reference. The final state is the one that an SCF with a closed shell reached, and there are no satellites, widths or intensities. Few atoms lie beside a dilute defect, so a shift doesn't show that its peak could be seen. A small v is a vacancy.", "lab_check": "This method missed its lab check, whose mark was a mean miss of 25%. On 36 shifts of a host's atom with one or two known bonds changed, r²SCAN's mean miss was 0.63 eV, or 56% of the measured shifts' mean size (59% in HSE06 and 52% in PBEsol). Of the 34 that were measured at 0.3 eV or more, it gave 33 the right sign and 1 almost no shift, but it gave the smaller shift of Si–H in silicon the wrong sign. All are lines of O, C, Si, Ge or As, so no metal's line was checked, and none was measured at a lone defect in a bulk crystal. They are of the same bond at a surface, at an interface or in a film, where its strain, screening and charge differ. Our shift was too large in 13 of the 14 where our defect was charged (mostly O–H), and too small in 15 of the 22 where it was neutral. On 6 shifts between two forms of a guest, mostly in heavily doped or implanted samples, r²SCAN's mean miss was 2.55 eV (89%), with every sign right. Most of that miss is from two shifts in SiO₂ between forms of opposite charge, which it made about 2.5 times too large.", "known_error": "In our tests in r²SCAN, a cell about twice as large moved 35 shifts at 16 charged defects by a mean 0.02 eV (1.5% of their mean size) and at most 0.08, and 12 shifts at 6 neutral ones by a mean 0.04 eV (6%) and at most 0.15, at a deep defect in silicon. A cutoff of 600 eV with harder PAW files for the light elements moved 20 shifts by a mean 0.01 eV (0.7%). Like atoms' core levels in the perfect cells differ by up to 0.04 eV, and mostly by under 0.01, so a shift of under 0.1 eV means little. Searching 61 defects again, with three times the random moves, found a lower state at 7 of their 183 stable charges (4%).", "notes": ["In our test on one pair of gas molecules, the frozen core of this PAW file for Mg made the Mg 2p shift 13% larger than all-electron ΔSCF's in PySCF.", "In our test on one pair of gas molecules, the frozen core of this PAW file for B made the B 1s shift 7% larger than all-electron ΔSCF's in PySCF."], "lines": [{"line": "Mg 2p", "atom": "Mg2", "which": "the defect's own Mg", "neighbours_in_r²SCAN": "4 O at 1.83 to 2.03 Å", "Bader_charge_in_r²SCAN_e": 1.67, "against": "the line of Mg_Si(-2) in the same crystal", "shift_eV": {"r²SCAN": 2.73, "HSE06": 2.77, "PBEsol": 2.65}, "agreement_between_methods": "The three methods agree on the sign. They span 0.12 eV, or 4% of their mean size.", "parts_in_r²SCAN_eV": {"initial_state": 2.61, "screening": 0.12}, "alignment_and_images_included_in_r²SCAN_eV": 0.72, "reference_sites_in_r²SCAN": [{"neighbours": "4 O at 1.89 to 1.90 Å", "Bader_charge_e": 1.66}]}, {"line": "B 1s", "atom": "B3", "which": "the defect's own B", "neighbours_in_r²SCAN": "3 O at 1.36 to 1.38 Å", "Bader_charge_in_r²SCAN_e": 2.39, "against": "the line of B_Si(-1) in the same crystal", "shift_eV": {"r²SCAN": 1.08, "HSE06": 1.13, "PBEsol": 0.95}, "agreement_between_methods": "The three methods agree on the sign. They span 0.18 eV, or 17% of their mean size.", "parts_in_r²SCAN_eV": {"initial_state": 1.01, "screening": 0.07}, "alignment_and_images_included_in_r²SCAN_eV": 0.03, "reference_sites_in_r²SCAN": [{"neighbours": "4 O at 1.47 to 1.48 Å", "Bader_charge_e": 2.43}]}, {"line": "O 1s", "atom": "O1", "which": "part of the defect itself, on no site of O's own or sharing one", "neighbours_in_r²SCAN": "1 O at 1.57 Å, 1 Si at 1.82 Å and 1 Mg at 1.92 Å", "Bader_charge_in_r²SCAN_e": -0.81, "against": "the line of O in the perfect crystal", "note": "With the hole the lowest empty level lies only 0.04 eV in r²SCAN above the highest filled one, at this k-point. So some charge may have fallen towards that hole, or another final state may lie close by, and this shift is less sure.", "shift_eV": {"r²SCAN": -0.78, "HSE06": -0.47}, "no_value": {"PBEsol": "With the core hole, the electrons didn't pass our tests of convergence."}, "agreement_between_methods": "The two methods agree on the sign. They span 0.31 eV, or 50% of their mean size.", "parts_in_r²SCAN_eV": {"initial_state": -0.13, "screening": -0.65}, "alignment_and_images_included_in_r²SCAN_eV": -0.78, "reference_sites_in_r²SCAN": [{"neighbours": "2 Si at 1.61 to 1.62 Å", "Bader_charge_e": -1.62}]}], "structure_in_r²SCAN": {"shape": "One O lies between the sites, with 1 O at 1.57 Å, 1 Si at 1.82 Å and 1 Mg at 1.92 Å. One Mg lies 0.34 Å from a 4-fold site of Si, with 4 O at 1.83 to 2.03 Å. One B lies 0.59 Å from a 4-fold site of Si, with 3 O at 1.36 to 1.38 Å. A 2-fold site of O is empty, 1.73 Å from the O, 1.70 Å from the Mg and 2.20 Å from the B.", "largest_force_eV_per_Å": 0.03, "triplet_above_the_closed_shell_at_this_structure_and_k_point_eV": 2.48, "nearest_and_most_shifted_atoms": {"columns": "atom, x, y and z (Å from the defect's middle), Bader charge (e), and initial-state shift (eV; B 1s, Mg 2p, O 1s and Si 2p) from its own site in the perfect crystal, or for one of the defect's own atoms from its reference", "rows": ["O1 -0.118 -0.453 -1.392 -0.81 -0.13", "Mg2 -1.509 0.385 -0.375 +1.67 +2.61", "B3 1.498 -0.320 1.671 +2.39 +1.01", "O4 0.680 -1.386 1.886 -1.60 -0.55", "O5 2.423 -0.409 0.676 -1.61 -0.43", "O6 1.341 0.816 2.431 -1.61 -0.31", "O7 -1.514 -1.025 -1.830 -0.87 +0.44", "Si8 -0.255 -2.024 -2.293 +3.25 -0.83", "O9 -1.998 1.978 -1.136 -1.59 -2.78", "O10 -2.292 -0.372 1.101 -1.58 -2.74", "O11 0.666 -2.783 -1.197 -1.61 -1.18", "O12 0.597 -1.539 -3.600 -1.61 -0.98", "O13 1.260 1.042 -3.165 -1.61 -0.82", "Si14 -0.302 -2.023 3.013 +3.23 -0.60", "Si15 2.186 2.054 3.053 +3.23 -0.39", "Si16 3.462 0.102 -0.447 +3.24 -0.42", "Si17 -3.800 -0.124 1.447 +3.21 -1.60", "Si18 -2.900 2.317 -2.369 +3.21 -1.62", "O19 -1.175 -3.258 -2.916 -1.62 -1.19", "O20 -2.023 2.852 -3.640 -1.62 -1.01"]}, "references": {"B_Si(-1)": "One B lies on a 4-fold site of Si, with 4 O at 1.47 to 1.48 Å.", "Mg_Si(-2)": "One Mg lies on a 4-fold site of Si, with 4 O at 1.89 to 1.90 Å."}, "primitive_cell_Å": ["4.9192 0.0000 0.0000", "-2.4596 4.2602 0.0000", "0.0000 0.0000 5.4160"], "supercell_matrix": [[-2, 1, 0], [-2, -3, 0], [2, 1, 2]], "nearest_image_Å": 13}, "run_times": ["r²SCAN relaxation in VASP, with core levels and a triplet's single point, 2 runs (144 atoms): 1,152 to 1,190 s each on 16 vCPUs (AMD EPYC).", "r²SCAN relaxation of the perfect cell in VASP, with core levels and Bader charges (144 atoms): 271 s on 16 vCPUs (Intel Xeon).", "r²SCAN relaxation in VASP, with core levels, a triplet's single point and Bader charges (144 atoms): 1,064 s on 16 vCPUs (AMD EPYC).", "r²SCAN single point in VASP, and its Bader charges in critic2, 4 runs (144 atoms): 145 to 202 s each on 16 vCPUs (AMD EPYC, Intel Xeon).", "r²SCAN single points without a core hole and with each, in VASP, from a semilocal warm-up, 4 runs (144 atoms): 248 to 2,740 s each on 16 vCPUs (AMD EPYC).", "HSE06 single point without a core hole, in VASP, from a semilocal warm-up, 4 runs (144 atoms): 608 to 944 s each on 16 vCPUs (AMD EPYC).", "HSE06 single point with a core hole, in VASP, from a semilocal warm-up, 6 runs (144 atoms): 737 to 1,513 s each on 16 vCPUs (AMD EPYC).", "PBEsol single points without a core hole and with each, in VASP, from a semilocal warm-up, 4 runs (144 atoms): 157 to 1,210 s each on 16 vCPUs (AMD EPYC, Intel Xeon).", "PBEsol single point without a core hole, in VASP, from a semilocal warm-up (144 atoms): 74 s on 16 vCPUs (Intel Xeon)."]}